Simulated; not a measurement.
{"formula": "OsSbSe", "space_group": "P2_1/c", "property": "pair of antisites", "of": {"defect": "Os and Sb on each other's sites", "charge": 0}, "method": {"name": "r²SCAN supercell, relaxed in a fixed cell", "program": "dft", "known_error": "It wasn't checked against measurement; in our tests larger cells changed it by up to 0.52 eV, and may change it by more where the two atoms aren't neighbours or leave their sites."}, "notes": ["Two nearby atoms of unlike elements, from among Os and Sb, were exchanged in a supercell of 72 atoms that repeats every 12.0 Å, and all atoms were relaxed in the fixed cell.", "Only the neutral defect was calculated, though in a crystal with a gap a charged one may cost less.", "The values leave out spin–orbit coupling.", "The remaining notes are on the crystal's structure and ground state.", "The gap in r²SCAN is typically 20 to 30% too narrow, by our tests.", "With spin–orbit coupling a gap in r²SCAN is usually too narrow, so it needn't be nearer the real one than the gap without."], "values": {"energy_to_exchange_two_nearby_atoms_eV": 5.36}, "structure": {"cell": {"a": 6.414, "b": 6.338, "c": 6.454, "beta": 112.8}, "sites": [["Os", "4e", 0.2131, 0.0053, 0.2001], ["Sb", "4e", 0.3553, 0.635, 0.121], ["Se", "4e", 0.1502, 0.1331, 0.8175]], "relaxed_in": "r²SCAN", "starting_structure": "a calculated one from the Materials Project"}, "ground_state": {"method": "r²SCAN", "program": "dft", "energy_above_hull_meV_per_atom": 0, "magnetic_order": "none"}, "notes_on_the_results": {"notes": ["The cheapest pair is Os–Sb (2.64 Å), whose exchange takes 5.36 eV.", "The mean distance to the atoms that were nearest to each site goes from 2.57 to 2.82 Å with Sb on Os's site (1 Os, 2 Sb and 3 Se, which end at 2.46 to 3.26 Å) and from 2.68 to 2.48 Å with Os on Sb's site (1 Sb, 2 Os and 1 Se). Those atoms are each site's nearest before the swap, and needn't be so afterwards. The distances that shorten by 0.4 Å or more, to under 3.6 Å, are 1 Os–Sb from 3.72 to 3.21 Å and 1 Os–Se from 3.70 to 3.25 Å. In all, 1 Sb and 1 Os move by 0.6 to 0.8 Å.", "The crystal's gap in r²SCAN is 1.24 eV, and the swap leaves 2.0 electrons in it, about 0.5 eV above the valence band, and 2.0 empty states in it, about 0.9 eV above the valence band. Further empty levels lie down to about 0.2 eV under the conduction band, and further filled levels lie up to about 0.2 eV above the valence band.", "A learned potential (PET-OMat) gave DFT its first guesses, and found no other low minimum by pushing the atoms around this pair, leaving aside any in which it goes back. Also relaxed: Os–Sb (2.66 Å), 0.54 eV higher; Os–Sb (2.68 Å), 0.74 eV higher."]}, "run_times": {"this_property": ["The learned potential PET-OMat, relaxations of a supercell with an antisite pair (72 atoms, 3 defect positions): 34 s on 16 vCPUs (AMD EPYC).", "r²SCAN relaxation in a fixed cell, 4 runs (72 atoms, 6 k-points): from 48 s (7 steps) to 70 s (6 steps) on 16 vCPUs (AMD EPYC), summing to 4.0 min.", "r²SCAN single point, 7 runs (72 atoms): from 71 s to 90 s (both of those: 6 k-points, spin-polarised) on 16 vCPUs (AMD EPYC), summing to 9.6 min.", "r²SCAN single point, 2 runs (12 atoms): 11 s (36 k-points) and 17 s (96 k-points) on 4 vCPUs (AMD EPYC).", "Together these used 3.8 vCPU-hours.", "Its runs, timed or not, include those on the perfect crystal."]}}